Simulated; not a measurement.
{"formula": "UB2C", "space_group": "R-3m", "property": "Bader charges", "method": {"name": "r²SCAN, with Bader's analysis of the density", "program": "our DFT code", "known_error": "In our tests on over 100 crystals, our DFT code's and VASP's mean charges of an element differed by 0.01 e in the median, and by about 0.3 e at most, in perchlorates, where our DFT code's match a calculation with all the electrons."}, "notes": ["A Bader charge is not an oxidation state: in a salt it's usually smaller, and in an alloy it also counts how the atoms share the space.", "Our own script averages the atoms' charges, and gives any maximum of the density on a bond between two like atoms of a non-metal or metalloid to those atoms.", "Electrons between the atoms, as in an electride, count as an atom's unless the density has a maximum there.", "The values leave out spin–orbit coupling.", "The remaining notes are on the crystal's structure and ground state.", "A partly filled 5f shell has several states in r²SCAN, and a calculation can end in one that is up to 0.1 eV per atom above the lowest, with another gap and another ranking of the magnetic orders. In our tests, r²SCAN's volumes for metals with moments on uranium ran from 4% too small to 7% too large. In our tests against measurement, r²SCAN bound uranium's carbides too weakly, by 0.05 to 0.3 eV per atom, and most where they have least carbon.", "DFT can miss strong correlation in the 5f bands of uranium, so the real states at the Fermi level may be quite different.", "r²SCAN can give a metal moments that are too large, or that the real one lacks, and can choose the wrong order."], "caution": "The crystal's structure or ground state is in some doubt; see the notes after the results.", "structure": {"cell": {"a": 6.573, "c": 10.878}, "sites": [["U", "3a", 0, 0, 0], ["U", "6c", 0, 0, 0.3106], ["B", "18g", 0.2725, 0, 0.5], ["C", "9d", 0.5, 0, 0.5]], "relaxed_in": "r²SCAN", "starting_structure": "a calculated one from the Materials Project"}, "values": {"mean_charges_e": {"U": 1.78, "B": 0.3, "C": -2.37}, "mean_basin_volumes_Å3": {"U": 18.1, "B": 7.4, "C": 12.4}}, "ground_state": {"method": "r²SCAN", "program": "our DFT code", "energy_above_hull_meV_per_atom": 1, "magnetic_order": "ferrimagnetic", "kind_of_order_is_decided_in_this_method": false}, "notes_on_the_results": {"notes": ["The remaining notes are on the crystal's structure and ground state.", "The ground state's moments on uranium are the spins alone, without the orbital moments that spin–orbit coupling brings. The real moments on uranium, and their order, may be quite different, and in many such metals they vanish.", "The magnetic order is undecided, since most of the net moment is that of U spins, alone or in chains or layers, on which the other spins' couplings largely cancel, and no order was obtained that differs only in that these alternate.", "Spin–orbit coupling takes the ground state's density of states at the Fermi level from 0.27 to 0.47 per eV per atom."]}, "run_times": {"this_property": ["Our DFT code, r²SCAN single point with Bader charges (12 atoms, 864 k-points, spin-polarised): 80 s on 16 vCPUs (AMD EPYC)."]}}